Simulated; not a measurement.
{"material": "amorphous Zr₈₁Hf₁₉ oxide", "family": "amorphous high-κ oxides", "design": {"base": "Zr", "second": "Hf", "second_percent": 19, "third": null, "third_percent": 0, "fourth": null, "fourth_percent": 0, "nitrogen": 0}, "nominal_atomic_percent": {"Hf": 6.33, "O": 66.67, "Zr": 27.0}, "method": "One cell of this glass, which learned potentials quenched from the melt and DFT then relaxed. One cell's values scatter about the glass's. Springs kept the hot anions from pairing. So fast a quench leaves more disorder than a real glass has, and the composition may really crystallise or unmix. VASP then calculated the cells in r²SCAN+rVV10 at one k-point, without spin. A cell counts as relaxed if no force is over 0.15 eV/Å. A learned potential proposes how the ions follow a strain or a field, and directions in which it slides are pinned. That can leave one cell's modulus a fifth too high. The moduli are Voigt's averages, an upper bound. Neighbours are counted within 1.32 times the cation's usual distance to its three nearest anions, and their means are over the cations. The mean bond length averages each kind of bond's median. The formation energy is from the elements' crystals and molecules, whose runs had their own cutoff and k-meshes, with no correction. The electrons' responses are plain r²SCAN's. The spectrum is of independent electrons on a finer mesh, with the empty bands raised by HSE06's shift. Tauc's line is fitted where α is 30,000 to 200,000 per cm, and no gap is given where it ends well below the cells' lowest transitions. The index is at 633 nm, from ε∞ in a finite field, with that spectrum's dispersion.", "check_against_measurements": {"summary": "Against measurements on dense films and bulk glasses of oxides and oxynitrides, this method's mean error, and its root-mean-square error in a change, were: density 1% low and 5% (45 cases); Young's modulus 18% low and 21% (29 cases); index 1% high and 3% (34 cases); dielectric constant κ 3% low and 37% (76 cases); Tauc gap 13% low and 23% (31 cases, and 1 with no value). Over amorphous materials of all sorts, they were 1% high and 2% for 50 bond lengths, and 1% high and 13% for 53 coordination numbers. No formation energy or thermal conductivity was compared.", "properties": {"density": {"bar": "met", "least_change_taken_as_resolved": "12%"}, "Young's modulus": {"bar": "missed, with an error in a change of 21% (23% among films), against a bar of 11% and 64% for predicting no change", "least_change_taken_as_resolved": "26%"}, "refractive index": {"bar": "missed, with an error in a change of 4.1% among films, against a bar of 3.5% and 19% for predicting no change", "least_change_taken_as_resolved": "7%"}, "dielectric constant κ": {"bar": "missed, with an error in a change of 37% (45% among films), against a bar of 15% and 90% for predicting no change", "least_change_taken_as_resolved": "57%"}, "Tauc gap": {"bar": "missed, with an error in a change of 23%, against a bar of 9% and 39% for predicting no change", "least_change_taken_as_resolved": "26%"}, "mean bond length": {"bar": "missed, with an error in a change of 2.7% among films, against a bar of 2% and 22% for predicting no change", "least_change_taken_as_resolved": "4%"}, "mean coordination number": {"bar": "missed, with an error in a change of 13% (15% among films), against a bar of 10% and 69% for predicting no change", "least_change_taken_as_resolved": "17%"}}}, "known_limit": "In the comparison with measurements, five of nine films with much La or Zr had a calculated κ of 1.6 to 1.8 times the measured one, though two of LaLuO₃ had a third too little. So a rise in κ that comes from adding either may not be real.", "atoms_in_the_cell": {"Hf": 6, "O": 66, "Zr": 27}, "density_g_per_cm3": 6.196, "youngs_modulus_gpa": 130.574, "mean_coordination": 6.636, "mean_bond_length_angstrom": 2.129, "formation_energy_ev_per_atom": -3.669, "static_dielectric_constant": 21.267, "refractive_index": 2.163, "tauc_gap_ev": 5.186, "bulk_modulus_gpa": 107.002, "shear_modulus_gpa": 50.352, "electronic_dielectric_constant": 4.522, "hse06_gap_between_levels_at_gamma_ev": 5.055, "failures": [], "structure_from_the_learned_potential": {"cubic_cell_side_angstrom": 10.73, "positions_angstrom": {"Hf": [[3.388, 0.593, 7.03], [5.569, 6.542, 4.835], [5.831, 1.742, 1.805], [10.347, 10.056, 5.87], [3.002, 8.564, 5.012], [2.914, 4.204, 7.232]], "O": [[3.534, 6.229, 1.245], [9.895, 1.374, 5.812], [6.452, 8.401, 5.708], [6.785, 7.463, 8.096], [9.041, 8.634, 4.785], [7.625, 2.786, 1.251], [0.349, 1.405, 8.855], [4.099, 5.002, 8.582], [10.331, 2.769, 0.604], [5.043, 0.065, 2.814], [0.188, 5.669, 0.886], [4.773, 4.817, 5.394], [7.572, 0.536, 2.824], [6.232, 8.639, 0.181], [10.363, 6.832, 3.476], [8.625, 1.369, 8.316], [4.097, 8.397, 9.171], [5.4, 10.598, 8.071], [2.925, 9.226, 7.043], [9.082, 0.643, 0.162], [0.508, 9.735, 7.681], [4.173, 7.25, 6.162], [9.79, 2.447, 3.277], [9.937, 6.431, 6.562], [4.892, 1.878, 6.255], [9.367, 6.749, 9.244], [6.564, 2.699, 9.058], [10.585, 10.72, 3.828], [7.677, 2.916, 6.168], [5.811, 6.144, 0.255], [4.462, 10.064, 5.488], [8.471, 7.235, 1.168], [2.889, 0.036, 9.117], [1.725, 5.835, 6.778], [8.841, 9.528, 7.251], [0.907, 4.503, 3.28], [2.345, 9.657, 3.376], [1.421, 0.615, 0.722], [2.622, 3.264, 5.356], [6.429, 2.889, 3.585], [5.23, 3.619, 0.977], [8.594, 8.959, 10.044], [9.813, 9.444, 1.765], [7.982, 4.882, 10.606], [2.215, 6.722, 4.048], [6.117, 6.179, 2.864], [3.815, 9.278, 1.037], [1.216, 6.983, 9.375], [4.009, 1.2, 0.451], [7.203, 0.45, 5.488], [1.158, 3.857, 8.269], [3.136, 2.321, 8.14], [9.357, 4.028, 8.597], [0.927, 8.575, 5.286], [7.586, 6.304, 5.087], [1.222, 7.922, 1.572], [3.981, 2.244, 2.909], [4.606, 8.042, 3.682], [2.482, 3.692, 0.083], [6.982, 8.657, 2.743], [8.477, 5.01, 2.81], [1.721, 0.768, 5.891], [0.015, 3.845, 5.756], [6.435, 0.43, 0.306], [0.461, 9.37, 10.112], [1.494, 1.711, 2.85]], "Zr": [[0.429, 8.833, 3.258], [7.459, 6.999, 10.007], [6.198, 9.95, 4.222], [10.428, 0.958, 1.77], [8.324, 7.082, 3.311], [10.077, 4.161, 1.976], [0.597, 5.753, 5.099], [7.8, 9.813, 1.089], [8.307, 2.789, 10.045], [6.851, 4.719, 1.525], [8.263, 7.692, 6.567], [2.028, 1.926, 9.917], [6.715, 1.661, 7.373], [4.743, 10.234, 10.205], [5.07, 8.611, 7.37], [0.896, 2.206, 4.644], [0.095, 5.672, 8.287], [2.005, 8.836, 8.844], [10.364, 7.709, 0.194], [10.2, 2.65, 7.473], [1.771, 6.093, 2.148], [3.017, 0.481, 2.171], [4.603, 3.002, 4.63], [8.11, 1.951, 4.435], [4.076, 4.793, 10.535], [5.025, 7.729, 1.626], [9.733, 10.38, 9.025]]}}, "structure_relaxed_by_dft": {"cubic_cell_side_angstrom": 10.715, "positions_angstrom": {"Hf": [[3.378, 0.599, 7.048], [5.559, 6.543, 4.838], [5.838, 1.73, 1.811], [10.317, 10.004, 5.833], [3.006, 8.573, 5.008], [2.897, 4.181, 7.212]], "O": [[3.551, 6.217, 1.214], [9.881, 1.32, 5.767], [6.448, 8.388, 5.725], [6.756, 7.444, 8.103], [9.014, 8.623, 4.788], [7.656, 2.761, 1.3], [0.273, 1.419, 8.762], [4.092, 4.988, 8.548], [10.38, 2.742, 0.547], [5.033, 0.109, 2.878], [0.163, 5.656, 0.858], [4.753, 4.82, 5.386], [7.582, 0.518, 2.858], [6.23, 8.607, 0.185], [10.356, 6.831, 3.458], [8.547, 1.338, 8.329], [4.079, 8.413, 9.176], [5.397, 10.613, 8.088], [2.928, 9.224, 7.04], [9.065, 0.634, 0.166], [0.499, 9.724, 7.648], [4.162, 7.254, 6.158], [9.779, 2.427, 3.242], [9.93, 6.417, 6.534], [4.863, 1.937, 6.289], [9.331, 6.737, 9.199], [6.541, 2.745, 9.074], [10.605, 10.68, 3.798], [7.819, 2.905, 6.246], [5.838, 6.09, 0.255], [4.472, 10.059, 5.517], [8.463, 7.244, 1.18], [2.854, 0.069, 9.122], [1.714, 5.803, 6.75], [8.818, 9.498, 7.238], [0.867, 4.487, 3.234], [2.367, 9.651, 3.362], [1.431, 0.622, 0.692], [2.593, 3.29, 5.326], [6.428, 2.908, 3.611], [5.248, 3.594, 1.001], [8.581, 8.932, 10.026], [9.828, 9.418, 1.747], [8.084, 4.845, 10.712], [2.217, 6.718, 3.992], [6.086, 6.164, 2.875], [3.837, 9.291, 1.067], [1.196, 6.981, 9.347], [4.065, 1.205, 0.48], [7.151, 0.504, 5.504], [1.117, 3.83, 8.238], [3.093, 2.326, 8.145], [9.3, 4.025, 8.608], [0.939, 8.548, 5.258], [7.571, 6.298, 5.095], [1.244, 7.878, 1.531], [3.964, 2.273, 2.89], [4.615, 8.059, 3.694], [2.48, 3.721, 0.071], [6.97, 8.64, 2.753], [8.465, 5.0, 2.865], [1.765, 0.776, 5.852], [10.69, 3.828, 5.716], [6.452, 0.421, 0.324], [0.453, 9.37, 10.091], [1.497, 1.711, 2.822]], "Zr": [[0.486, 8.797, 3.218], [7.455, 6.979, 10.008], [6.202, 9.938, 4.237], [10.436, 0.933, 1.762], [8.327, 7.081, 3.322], [10.012, 4.146, 1.912], [0.601, 5.735, 5.06], [7.811, 9.776, 1.098], [8.302, 2.761, 10.057], [6.853, 4.7, 1.578], [8.245, 7.649, 6.602], [1.894, 1.99, 9.866], [6.679, 1.686, 7.394], [4.745, 10.237, 10.199], [5.059, 8.611, 7.368], [0.896, 2.186, 4.622], [0.09, 5.652, 8.267], [1.995, 8.845, 8.836], [10.357, 7.697, 0.17], [10.048, 2.673, 7.388], [1.775, 6.029, 2.099], [3.029, 0.501, 2.149], [4.575, 3.007, 4.613], [8.109, 1.964, 4.428], [4.119, 4.761, 10.502], [5.017, 7.712, 1.633], [9.703, 10.365, 8.989]]}}, "run_times": ["melt and quench on the learned potential PET-MAD-S 1.6 (with VASP's single points, to correct its pressure), 3 runs (99 atoms): 5,859 to 12,877 s each on 4 vCPUs (AMD EPYC).", "r²SCAN+rVV10 relaxation in VASP, 6 runs (99 to 102 atoms): 316 to 995 s each on 16 vCPUs (AMD EPYC, Intel Xeon).", "r²SCAN response to a field in VASP, 4 runs (99 to 102 atoms): 1,379 to 2,149 s each on 16 vCPUs (AMD EPYC, Intel Xeon).", "r²SCAN+rVV10 force constants in VASP, 4 runs (99 to 102 atoms): 480 to 807 s each on 16 vCPUs (AMD EPYC, Intel Xeon).", "r²SCAN+rVV10 elastic constants in VASP, 6 runs (99 to 102 atoms): 892 to 1,606 s each on 16 vCPUs (AMD EPYC, Intel Xeon).", "HSE06 levels in VASP, 4 runs (99 to 102 atoms): 186 to 292 s each on 16 vCPUs (AMD EPYC, Intel Xeon).", "r²SCAN optical spectrum in VASP, 4 runs (99 to 102 atoms): 581 to 999 s each on 16 vCPUs (AMD EPYC, Intel Xeon).", "melt and quench on the learned potential PET-MAD-S 1.6, 3 runs (99 to 102 atoms): 3,690 to 4,208 s each on 4 vCPUs (Intel Xeon)."]}